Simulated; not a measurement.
{"film": "amorphous In–Ga–Zn oxide (In:Ga:Zn = 1:1:2)", "defect": "an oxygen vacancy", "method": "Plane-wave PAW DFT in VASP 6.6.1, with the potentials In_d, Ga_d_GW, Zn, O and H, at 450 eV, in a periodic amorphous cell of about 72 metal atoms, made self-consistent at the one k-point (¼, ¼, ¼). Each run begins with a rough one in PBEsol, which in a charged cell gives a BRMIX warning, as it starts from neutral atoms. Every run is a single point at a structure that r²SCAN relaxed in our DFT code, in a cell that a learned potential had quenched. A defect's structure is a minimum from a search about one site. It needn't be the lowest there, nor its charge the stable one. The cell has one defect for about 100 O, and a uniform background cancels any charge. Its O are matched to the perfect film's by the least movement, which also names any vacant site, and a distance from the defect is from the nearest of that site and its H. r²SCAN and LAK are meta-GGAs, and HSE06 is a screened hybrid. A quadrupole coupling, as NMR sees it, is C_Q = eQV_zz/h, where V_zz is the largest principal value in size of the electric field gradient at the nucleus, with the atoms at rest and no spin. η is that tensor's asymmetry, from 0 to 1, and near 1 the sign of C_Q means little. Q is 2.85783 for ²H, −25.58 for ¹⁷O, 772 for ¹¹⁵In, 107 for ⁷¹Ga and 122 for ⁶⁷Zn, in mb (Pyykkö, Mol. Phys. 116, 1328, 2018), the last good to 8%. The cores are frozen, so their polarisation is left out. The atoms described are any H, any hydroxyl's O, the nearest metal to any H on metal and, where electrons are trapped, the nearby metal or pair of metals whose spheres gain most s electrons in r²SCAN. Beside an H, those must also match the metals that hold the electrons in our DFT code. If that leaves no O or no metal, the most changed one is added, which is that within 4 Å whose 1s level the defect moves most, up or down. In, Ga and Zn count as bonded to O within 2.65, 2.35 and 2.5 Å, and to H within 2.45, 2.2 and 2.25, and H to O within 1.3.", "film's_making": "The film is modelled by 8 cubic, periodic and stoichiometric cells of 162 atoms, with no surface and no hydrogen of their own. A learned potential cooled each from a melt, at 30 K/ps from 1,900 to 700 K, at no pressure. Most compositions were cooled more slowly, but those like this one then tend to crystallise. r²SCAN relaxed the cells to zero pressure, though a cube keeps a shear stress of about 1 GPa, and aged them: it put a vacancy (neutral, and +2) or a proton at each O, or a hydride beside each metal atom, relaxed, undid that and relaxed again, and kept any form that was over 0.04 eV lower with no O–O or metal–metal bond. A wider search can still find lower ones. A sputtered or ALD film isn't made so, and its structure may differ.", "known_errors": "Against PySCF's r²SCAN with all electrons in 11 small molecules, the gradients at In, Ga and Zn were on average 10 to 12% too small with the usual potentials, and 2 to 4% with semicore ones, which free the next s and p shells. With either they were about 4% too small at O, and 3% too large at H. In four cells of amorphous InGaZnO₄, semicore potentials raised In's by 10%, Ga's by 9% and Zn's by 4%. No value here is corrected for that. In five defects' cells with the usual potentials, a cutoff of 600 eV or four k-points moved an element's in r²SCAN by under 1% on average. No larger cell was tried, and no second code has repeated a film.", "lab_check": "Against seven measured couplings of Zn, Ga and O in crystalline oxides and hydroxides, r²SCAN's median miss was 20%, which misses our bar of 15%, LAK's 20% and HSE06's 18%. r²SCAN's were 20 to 26% too small at three Ga, 43% at the one Zn, and up to 17% too large at three O. With semicore potentials, which we tried afterwards, its median miss was 18%. We found none at In or H, or in a film.", "series": "Quadrupole couplings: oxygen vacancies in amorphous In–Ga–Zn oxide (In:Ga:Zn = 1:1:2)", "cell": {"name": "cell 4, site 107", "atoms_with_no_defect": "In18 Ga18 Zn36 O90", "side_Å": 12.73, "film's_density_g/cm³": 5.67}, "charge": "+2", "metals_about_the_vacant_site_in_the_perfect_film": "In2Zn2", "atoms_within_4_Å_of_the_defect_or_described_below,_by_their_numbers_in_this_cell,_xyz_in_Å": "the vacant site: 0.00 0.00 0.00; In 13: -0.79 0.20 -1.82; O 143: 0.10 -1.54 -1.30; O 111: -0.68 2.00 0.42; Zn 43: 1.14 1.91 0.92; O 73: 2.38 0.50 0.12; In 16: 1.99 -1.50 -0.44; O 131: 1.07 -2.70 1.09; Zn 62: -1.36 1.72 2.30; O 93: -2.93 -0.42 -1.23; O 95: 0.72 1.53 -2.77; Zn 64: -3.10 -0.64 0.78; O 88: -2.28 -2.33 1.00; Ga 23: -0.69 -3.06 1.47; O 105: -0.38 0.51 3.42; O 114: -1.99 1.90 -2.20; O 92: -3.10 0.92 1.86; O 86: 2.16 1.62 2.57; O 147: 2.84 -0.86 -2.38; In 11: -1.61 3.44 -0.89; Zn 38: 3.47 0.42 1.77; O 142: 2.27 3.20 -0.32", "about_this_form": ["The film doesn't go back once this defect is undone, so its changes include a lasting rearrangement."], "nuclei": [{"nucleus": "¹⁷O of atom 142", "is": "the most changed O within 4 Å", "neighbours_(and_how_many_O_each_metal_has)": "Ga at 1.87 Å (4 O), Zn at 1.96 Å (4 O), Zn at 1.99 Å (4 O), Zn at 2.12 Å (4 O)", "from_the_defect_Å": 3.94, "in_the_perfect_film": "Ga at 1.80 Å (4 O), Zn at 1.91 Å (4 O), Zn at 1.95 Å (4 O)", "moved_from_there_Å": 0.46, "in_the_perfect_film_in_r²SCAN": {"C_Q_MHz": 5.01, "η": 0.3}, "C_Q_MHz": {"r²SCAN": -2.83, "LAK": -2.73, "HSE06": -2.9}, "η": {"r²SCAN": 0.61, "LAK": 0.56, "HSE06": 0.62}}, {"nucleus": "¹¹⁵In of atom 13", "is": "the most changed metal within 4 Å", "neighbours": "O at 2.03, 2.11, 2.18, 2.22 and 2.31 Å; nearest metal In at 3.00 Å", "from_the_defect_Å": 2.0, "in_the_perfect_film": "O at 2.11, 2.16, 2.18, 2.22, 2.22 and 2.27 Å; nearest metal In at 2.96 Å", "moved_from_there_Å": 0.28, "in_the_perfect_film_in_r²SCAN": {"C_Q_MHz": -171, "η": 0.75}, "C_Q_MHz": {"r²SCAN": -331, "LAK": -329, "HSE06": -350}, "η": {"r²SCAN": 0.54, "LAK": 0.54, "HSE06": 0.54}}], "other_atoms_within_4_Å": {"columns": "the atom (and its neighbours), its distance from the defect in Å, C_Q in MHz in the perfect film in r²SCAN, the same here in r²SCAN, LAK and HSE06, and η here in r²SCAN", "rows": ["O 143 (In3, was In3Zn) 2.02 -3.41 5.86 5.44 6.15 0.77", "O 111 (InZn2) 2.15 -1.50 -3.45 -3.19 -3.68 0.41", "Zn 43 (4 O) 2.41 32.1 -26.4 -26.7 -27.9 0.75", "O 73 (InGaZn2) 2.43 -3.02 -2.95 -2.83 -3.13 0.67", "In 16 (6 O) 2.53 170 238 235 246 0.51", "O 131 (InGaZn) 3.10 5.03 4.75 4.50 4.90 0.08", "Zn 62 (4 O) 3.18 23.6 -10.4 -10.6 -10.8 0.89", "O 93 (InGaZn2) 3.21 3.19 -2.24 -2.15 -2.31 0.52", "O 95 (In2Zn2) 3.24 -1.94 -1.68 -1.55 -1.81 0.92", "Zn 64 (4 O) 3.26 -24.5 -26.4 -26.7 -27.6 0.67", "O 88 (InGaZn) 3.41 5.44 5.68 5.26 5.89 0.46", "Ga 23 (4 O) 3.46 20.7 30.1 30.0 31.2 0.55", "O 105 (InGaZn) 3.48 4.23 4.53 4.10 4.80 0.41", "O 114 (In3Zn) 3.52 -2.98 -2.43 -2.31 -2.60 0.39", "O 92 (InGaZn2, was In2Zn2) 3.72 -3.02 2.64 2.55 2.75 0.77", "O 86 (GaZn3) 3.73 -2.47 -2.98 -2.88 -3.07 0.99", "O 147 (InGaZn2) 3.81 2.79 2.66 2.54 2.75 0.35", "In 11 (5 O) 3.90 179 -334 -331 -356 0.29", "Zn 38 (4 O) 3.92 -30.1 -32.1 -32.4 -33.9 0.54"]}, "run_times": ["r²SCAN ground state, with core levels and field gradients, in VASP, 2 runs (161 to 162 atoms): 636 to 811 s each on 16 vCPUs (AMD EPYC, Intel Xeon).", "LAK ground state, with core levels and field gradients, in VASP (161 atoms): 718 s on 16 vCPUs (AMD EPYC).", "HSE06 ground state, with core levels and field gradients, in VASP (161 atoms): 2,599 s on 16 vCPUs (Intel Xeon)."]}